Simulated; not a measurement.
{"formula": "Ba4YIr3O12", "space_group": "C2/m", "property": "dielectric response", "method": {"name": "PBEsol+U (U = 2.5 eV on Ir) perturbation theory, at 0 K, in its magnetic order", "program": "dft", "known_error": "In our tests of PBEsol on magnetic insulators, nearly all with a U, the electronic permittivity was typically 17% above the measured one (17 crystals, whose mean errors ran from 5 to 40%), and the static one typically 15% off, mostly too high, and at worst by about 43% (19, many measured at room temperature), but no tested crystal had a moment on a 4d or 5d metal."}, "notes": ["The remaining notes are on the crystal's structure and ground state.", "The ground state's two gaps alone don't show whether spin–orbit coupling has inverted the bands.", "The magnetic orders were compared without spin–orbit coupling, which is strong on Ir, and can change which is lowest.", "r²SCAN can choose the wrong magnetic order, or give one to a crystal that really has none."], "caution": "Some of these results are doubtful; see the notes after them.", "structure": {"cell": {"a": 10.121, "b": 5.928, "c": 10.431, "beta": 110.66}, "sites": [["Ba", "4i", 0.1278, 0, 0.3859], ["Ba", "4i", 0.2833, 0, 0.8586], ["Y", "2a", 0, 0, 0], ["Ir", "2d", 0, 0.5, 0.5], ["Ir", "4i", 0.4217, 0, 0.2421], ["O", "4i", 0.2286, 0, 0.1189], ["O", "4i", 0.3798, 0, 0.6186], ["O", "8j", 0.0321, 0.2613, 0.8645], ["O", "8j", 0.1153, 0.2608, 0.6315]], "relaxed_in": "r²SCAN", "starting_structure": "a guess, made by putting other elements into another crystal's structure, and relaxing or resizing it with learned potentials"}, "values": {"static_permittivity": null, "electronic_permittivity": null, "ionic_permittivity": null, "refractive_index": null, "principal_refractive_indices": null, "birefringence": null, "reflectance_below_the_gap": null, "electronic_polarisability_Å3_per_formula_unit": null, "static_permittivity_tensor": null, "electronic_permittivity_tensor": null, "born_charges_e": null, "infrared_active_frequencies_cm-1": null, "permittivity_that_each_adds": null, "other_optical_frequencies_cm-1": null, "highest_polar_longitudinal_frequency_cm-1": null}, "ground_state": {"method": "r²SCAN", "program": "dft", "energy_above_hull_meV_per_atom": 0, "magnetic_order": "antiferromagnetic"}, "notes_on_the_results": {"notes": ["In r²SCAN the gap is under 0.3 eV, so the crystal was relaxed again in PBEsol+U, with a U of 2.5 eV on Ir. These results are for that crystal, and the structure that is given is the one from which it began. The new cell is 1.9% smaller, and its gap on the k-mesh is 0.15 eV.", "The numbers that follow are only as calculated, and are too unsure to count as results. In PBEsol+U the least direct gap is only 0.17 eV, under our limit of 0.3 eV, below which the response to a field may not be converged.", "The k-mesh may be coarse for the vibrations. It wasn't refined further, since a small error in their forces would change the static permittivity by under 4%.", "Electronic permittivity ε∞, with the ions held: 12.26 along b, and from 23.95 to 29.27 in the plane of a and c, with a mean of 21.83. Well below the gap and above the vibrations, the mean gives a refractive index of 4.672, and the birefringence is 1.909. The least direct gap is only 0.17 eV in PBEsol+U, whose gaps are usually too narrow, so the electronic permittivity and the figures that grow with it may be too large. In our tests r²SCAN's ε∞ was 7% above measurement in GaAs, but 29% in Cu₂O, whose band edge has d states.", "Born charges in e, as means over directions, with their range over an element's sites: Ba +2.76 to +3.10, Y +6.32, Ir +2.10 to +5.00, O −2.94 to −1.54.", "Static permittivity, with the ions free and the cell held: 25.9 along b, and from 45.1 to 50.9 in the plane of a and c, with a mean of 40.6. Of the 18.8 that the ions add to the mean permittivity, 4.07 comes from the vibration at 70 cm⁻¹ (kinetic energy 55% Ba, 28% Ir and 14% O), 2.39 from that at 100 cm⁻¹ (61% Ba and 30% Ir) and 2.24 from that at 102 cm⁻¹ (64% Ba and 28% Ir). The lowest vibration that adds 0.1 or more is at 51 cm⁻¹ (73% Ba, 12% Ir and 11% O), and adds 1.55. The polar vibrations' mean frequency, weighted by what each adds and taken over inverse squares, is 94 cm⁻¹.", "Optical vibrations at Γ, without the longitudinal shift, run from 50 to 790 cm⁻¹, and number 57. The lowest optical vibration's kinetic energy is 40% O, 32% Ir and 28% Ba, and the highest one's 97% O. With the field that a long polar wave brings, the polar vibrations reach 680 cm⁻¹ at most, so the highest frequency is still the 790 of one that isn't polar.", "Spin–orbit coupling may invert the bands, and these values, which leave it out, could then be far off.", "The remaining notes are on the crystal's structure and ground state.", "Without a U, the gap in r²SCAN of a compound with moments on an open d shell can be several times too narrow."]}, "run_times": {"this_property": ["PBEsol+U single point, 12 runs (20 atoms, spin-polarised): from 10 s (24 k-points, light settings) to 18 s (32 k-points) on 4 vCPUs (AMD EPYC), summing to 2.8 min.", "PBEsol+U single point, 2 runs (20 atoms, spin-polarised): 44 s (147 k-points) and 54 s (192 k-points) on 16 vCPUs (Intel Xeon).", "PBEsol+U search for the lowest filling of the orbitals, 2 runs (20 atoms, 15 k-points, spin-polarised, light settings): 13 to 49 s each on 4 vCPUs (AMD EPYC).", "PBEsol+U relaxation (20 atoms, 64 k-points, spin-polarised, 7 steps): 45 s on 16 vCPUs (Intel Xeon).", "PBEsol+U single point with band energies, 3 runs (20 atoms, 147 k-points, spin-polarised): from 24 s (bands at 39 k-points) to 84 s (bands at 151 k-points) on 16 vCPUs, summing to 2.3 min.", "PBEsol+U DFPT Γ-point phonons, permittivity and Born charges with their ground state (20 atoms, 147 k-points, 243-point k-mesh for the density and further k-points of its own for the field's response, spin-polarised): 12 min on 32 vCPUs (Intel Xeon).", "Together these used 8.0 vCPU-hours."]}}